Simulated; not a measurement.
{"material": "amorphous Ti₀.₆Hf₀.₄O₂ on GaN", "family": "amorphous insulators on GaN and silicon carbide", "design": {"channel": "GaN", "host": "Ti", "guest": "Hf", "share": 0.4, "nitrogen": 0}, "what": "one cell of amorphous Ti₀.₆Hf₀.₄O₂", "formula": "Hf14Ti21O70", "method": "Quenched from the melt with the learned potential PET-MAD, which also gave the vibrations, and relaxed with its cell in r²SCAN (our DFT code). The gap with vibrations is from one snapshot, so its difference from the gap at rest is noisy. A gap is at Γ. It passes over one filled level for every 20 anions, and up to as many empty ones that are spread over fewer than ten atoms. The optical permittivity is from r²SCAN in VASP.", "check_against_measurements": {"summary": "Barriers for holes were compared with 18 photoemission values from three groups, mostly of simple oxides on GaN. A change of insulator within one group's values was 0.63 eV off, against 1.03 eV for predicting no change, but among the metal oxides alone it was hardly better than predicting no change. Barriers for electrons failed the same check (1.6 eV off, no better than no change), and oxynitrides, the interface's own dipole and the other properties are unchecked.", "properties": {"barrier for holes": {"bar": "missed, with an error in a change of 0.63 eV, where 0.5 was allowed and predicting no change gives 1.03", "least_change_taken_as_resolved": "0.65 eV"}}, "failed": {"barrier for electrons": "an error in a change of 1.63 eV, against a bar of 0.50 and 1.60 for predicting no change"}}, "known_limit": "Against 12 measured cases on GaN and SiC, ten of this method's conduction edges were within about 0.8 eV, as often high as low. MgO's was about 3 eV too low, and that of an oxide of Al and Ti 1.5 eV too high. So a change in the barrier for electrons between insulators was no better than predicting none.", "caveats": ["By our own rule, a cell is partly crystallised if its cations' strongest Bragg peak is over half a perfect crystal's. Glassy ones have 0.15 to 0.4 of it, and some lie between.", "The hybrid's gaps of these glasses can miss those of real films by about 2 eV either way. Silica's is 9.9 eV against a measured 8.9 (Afanas'ev and Stesmans, 2000), and MgO's barriers on GaN are 2.3 eV for holes and 0.1 for electrons, against a measured 1.2 and 2.8 (Supardan and colleagues, 2019)."], "quench_ps": 13.8, "partly_crystallised": false, "density_g_cm3": 5.847, "optical_permittivity_zz": 4.7, "gap_ev": {"r2scan": 3.479, "hse06": 4.631, "dielectric_dependent_pbe0": 5.039, "dielectric_dependent_pbe0_with_vibrations": 4.925}, "cations": {"Hf": {"anions_around": 6.357, "median_bond_angstrom": 2.101}, "Ti": {"anions_around": 5.571, "median_bond_angstrom": 1.928}}, "largest_force_left_ev_angstrom": 0.068, "structure_from_learned_potential": {"lattice_angstrom": [[11.067, 0.0, 0.0], [0.0, 11.067, 0.0], [0.0, 0.0, 11.067]], "sites_fractional": [["O", 0.5473, 0.3661, 0.449], ["O", 0.5068, 0.2531, 0.6718], ["O", 0.018, 0.1128, 0.5719], ["O", 0.9402, 0.126, 0.052], ["O", 0.5433, 0.8996, 0.3286], ["O", 0.769, 0.3279, 0.8533], ["O", 0.0706, 0.3231, 0.8437], ["Ti", 0.4675, 0.5787, 0.7619], ["Ti", 0.6394, 0.7429, 0.9697], ["O", 0.2419, 0.187, 0.1504], ["Ti", 0.7009, 0.6028, 0.5994], ["O", 0.3882, 0.9839, 0.6398], ["O", 0.6621, 0.5173, 0.0268], ["Ti", 0.7372, 0.5133, 0.8725], ["Ti", 0.077, 0.0283, 0.4293], ["O", 0.0389, 0.5307, 0.4671], ["Hf", 0.9708, 0.6533, 0.9942], ["O", 0.0461, 0.9865, 0.2613], ["O", 0.1618, 0.5012, 0.0123], ["O", 0.3896, 0.7019, 0.6874], ["Hf", 0.8258, 0.0991, 0.6387], ["Hf", 0.2936, 0.1074, 0.9744], ["Ti", 0.5231, 0.092, 0.6838], ["O", 0.8196, 0.5299, 0.7143], ["O", 0.3837, 0.7825, 0.4334], ["O", 0.2032, 0.3739, 0.2914], ["Ti", 0.8314, 0.8482, 0.4768], ["O", 0.4821, 0.7119, 0.0323], ["O", 0.4237, 0.0287, 0.0728], ["O", 0.1172, 0.7319, 0.2935], ["Hf", 0.4968, 0.7733, 0.2138], ["O", 0.8588, 0.9156, 0.6657], ["O", 0.362, 0.5107, 0.455], ["O", 0.8835, 0.7164, 0.3726], ["Ti", 0.5623, 0.0443, 0.9969], ["O", 0.1432, 0.7255, 0.026], ["Hf", 0.4664, 0.4675, 0.3057], ["O", 0.6779, 0.7639, 0.141], ["O", 0.447, 0.2986, 0.2234], ["Hf", 0.6219, 0.2545, 0.1689], ["O", 0.7074, 0.7589, 0.543], ["O", 0.0106, 0.8778, 0.4751], ["O", 0.9492, 0.6889, 0.6007], ["Ti", 0.0531, 0.7008, 0.4348], ["Ti", 0.9875, 0.8178, 0.702], ["Hf", 0.4163, 0.9579, 0.4574], ["Hf", 0.3061, 0.2002, 0.3272], ["O", 0.8908, 0.3567, 0.3548], ["O", 0.4623, 0.0977, 0.8511], ["O", 0.7784, 0.895, 0.311], ["Ti", 0.2138, 0.3692, 0.1178], ["O", 0.5316, 0.6295, 0.2981], ["Ti", 0.8318, 0.7641, 0.217], ["Ti", 0.3398, 0.6635, 0.5325], ["O", 0.5458, 0.5418, 0.6109], ["O", 0.0413, 0.348, 0.6008], ["O", 0.2041, 0.1331, 0.7785], ["O", 0.6139, 0.6502, 0.8153], ["O", 0.677, 0.1122, 0.752], ["O", 0.2886, 0.9351, 0.891], ["O", 0.9495, 0.8097, 0.1106], ["O", 0.0562, 0.309, 0.1025], ["Ti", 0.6144, 0.276, 0.8295], ["Hf", 0.3051, 0.6415, 0.0485], ["O", 0.5903, 0.2227, 0.9869], ["O", 0.3156, 0.7932, 0.1707], ["O", 0.9885, 0.7569, 0.8472], ["O", 0.151, 0.0138, 0.0572], ["O", 0.5737, 0.4316, 0.8261], ["O", 0.7524, 0.511, 0.4826], ["Hf", 0.9238, 0.2824, 0.9589], ["Ti", 0.9833, 0.5209, 0.6397], ["O", 0.343, 0.5098, 0.1627], ["O", 0.1303, 0.8972, 0.6858], ["O", 0.4519, 0.1002, 0.347], ["O", 0.5773, 0.0338, 0.5303], ["O", 0.6417, 0.0703, 0.155], ["O", 0.2865, 0.3029, 0.9614], ["Ti", 0.0639, 0.1273, 0.1549], ["O", 0.0915, 0.1834, 0.3432], ["O", 0.6548, 0.4283, 0.249], ["Ti", 0.256, 0.9741, 0.7447], ["O", 0.7763, 0.2602, 0.5625], ["Ti", 0.7733, 0.4734, 0.1359], ["O", 0.8777, 0.6006, 0.1643], ["O", 0.7937, 0.6811, 0.9362], ["O", 0.7912, 0.3118, 0.0995], ["O", 0.8948, 0.479, 0.9647], ["O", 0.9292, 0.1597, 0.7866], ["Ti", 0.4235, 0.3746, 0.5614], ["Hf", 0.0558, 0.3565, 0.4111], ["Ti", 0.0651, 0.2115, 0.712], ["Hf", 0.1354, 0.8516, 0.1567], ["O", 0.1854, 0.6975, 0.539], ["Hf", 0.223, 0.4369, 0.844], ["O", 0.3498, 0.5683, 0.8892], ["O", 0.243, 0.0251, 0.4237], ["O", 0.8051, 0.0246, 0.4724], ["O", 0.6955, 0.2117, 0.331], ["O", 0.3112, 0.2761, 0.4946], ["Hf", 0.6618, 0.036, 0.3505], ["O", 0.3463, 0.4414, 0.7029], ["Ti", 0.7394, 0.3474, 0.4327], ["O", 0.6263, 0.9028, 0.9381], ["O", 0.093, 0.5398, 0.7503]]}, "structure_after_r2scan": {"lattice_angstrom": [[10.9, 0.442, 0.097], [0.442, 11.204, 0.122], [0.097, 0.122, 10.774]], "sites_fractional": [["O", 0.5386, 0.3755, 0.4551], ["O", 0.4932, 0.2569, 0.6832], ["O", 0.0185, 0.1115, 0.5739], ["O", 0.9302, 0.1253, 0.0673], ["O", 0.5464, 0.8884, 0.335], ["O", 0.7732, 0.3301, 0.8465], ["O", 0.0711, 0.32, 0.8418], ["Ti", 0.4679, 0.5853, 0.7816], ["Ti", 0.6563, 0.7469, 0.9527], ["O", 0.2505, 0.1721, 0.1499], ["Ti", 0.6825, 0.621, 0.5987], ["O", 0.3992, 0.9761, 0.6588], ["O", 0.6619, 0.5391, 0.0191], ["Ti", 0.7469, 0.5118, 0.8642], ["Ti", 0.083, 0.0232, 0.4347], ["O", 0.0428, 0.5278, 0.4615], ["Hf", 0.9891, 0.6378, 0.9862], ["O", 0.0516, 0.9817, 0.267], ["O", 0.1314, 0.4893, 0.0078], ["O", 0.3582, 0.7209, 0.7253], ["Hf", 0.8372, 0.0967, 0.6442], ["Hf", 0.2939, 0.0906, 0.964], ["Ti", 0.5204, 0.0933, 0.6928], ["O", 0.8147, 0.528, 0.6988], ["O", 0.379, 0.7837, 0.4695], ["O", 0.193, 0.3639, 0.2899], ["Ti", 0.8389, 0.8482, 0.4841], ["O", 0.4879, 0.7336, 0.9958], ["O", 0.4512, 0.9913, 0.0788], ["O", 0.1335, 0.73, 0.2937], ["Hf", 0.495, 0.819, 0.1797], ["O", 0.8721, 0.915, 0.6713], ["O", 0.348, 0.52, 0.4489], ["O", 0.8934, 0.7159, 0.3715], ["Ti", 0.58, 0.0429, 0.9945], ["O", 0.1598, 0.7069, 0.0329], ["Hf", 0.4511, 0.4787, 0.294], ["O", 0.6799, 0.7656, 0.1318], ["O", 0.4447, 0.3018, 0.2335], ["Hf", 0.6226, 0.2609, 0.1678], ["O", 0.7034, 0.7728, 0.5439], ["O", 0.0201, 0.8723, 0.4793], ["O", 0.9422, 0.6938, 0.5981], ["Ti", 0.0622, 0.6946, 0.4339], ["Ti", 0.0139, 0.8134, 0.6936], ["Hf", 0.4232, 0.9532, 0.4696], ["Hf", 0.3073, 0.1977, 0.3267], ["O", 0.8762, 0.3703, 0.3516], ["O", 0.4629, 0.0877, 0.8641], ["O", 0.7821, 0.8956, 0.3093], ["Ti", 0.2063, 0.3629, 0.1115], ["O", 0.4654, 0.6453, 0.2251], ["Ti", 0.8352, 0.7626, 0.2136], ["Ti", 0.3383, 0.6566, 0.553], ["O", 0.5143, 0.5878, 0.6078], ["O", 0.036, 0.3479, 0.6012], ["O", 0.2125, 0.1307, 0.7937], ["O", 0.6212, 0.6555, 0.7965], ["O", 0.6773, 0.1172, 0.7585], ["O", 0.3029, 0.9166, 0.9041], ["O", 0.9504, 0.8017, 0.1004], ["O", 0.0512, 0.2972, 0.1032], ["Ti", 0.621, 0.2818, 0.8222], ["Hf", 0.3351, 0.6477, 0.0667], ["O", 0.5883, 0.2284, 0.9801], ["O", 0.3118, 0.8189, 0.1602], ["O", 0.0153, 0.7576, 0.8452], ["O", 0.1463, 0.0135, 0.0511], ["O", 0.5753, 0.4426, 0.8127], ["O", 0.7203, 0.5213, 0.4786], ["Hf", 0.9253, 0.2758, 0.9589], ["Ti", 0.9801, 0.5223, 0.6354], ["O", 0.3233, 0.4914, 0.1536], ["O", 0.1455, 0.9084, 0.6889], ["O", 0.4609, 0.0957, 0.3504], ["O", 0.577, 0.0373, 0.5389], ["O", 0.6491, 0.0778, 0.1551], ["O", 0.2869, 0.3011, 0.9616], ["Ti", 0.0624, 0.1256, 0.1606], ["O", 0.083, 0.179, 0.3452], ["O", 0.6382, 0.4389, 0.2428], ["Ti", 0.2954, 0.8801, 0.7505], ["O", 0.7698, 0.2633, 0.569], ["Ti", 0.7712, 0.4801, 0.134], ["O", 0.8809, 0.5964, 0.1579], ["O", 0.8103, 0.6749, 0.9122], ["O", 0.7845, 0.3193, 0.0975], ["O", 0.8905, 0.4704, 0.9641], ["O", 0.938, 0.153, 0.7973], ["Ti", 0.4065, 0.3746, 0.5613], ["Hf", 0.0439, 0.3534, 0.4103], ["Ti", 0.0776, 0.2019, 0.7213], ["Hf", 0.129, 0.8509, 0.145], ["O", 0.1746, 0.6904, 0.5676], ["Hf", 0.2179, 0.4371, 0.8458], ["O", 0.3501, 0.5539, 0.906], ["O", 0.2518, 0.0275, 0.4273], ["O", 0.8059, 0.0239, 0.4759], ["O", 0.693, 0.2138, 0.3352], ["O", 0.3027, 0.2768, 0.5002], ["Hf", 0.6594, 0.0387, 0.3515], ["O", 0.3375, 0.4676, 0.6955], ["Ti", 0.725, 0.3526, 0.4368], ["O", 0.6565, 0.9085, 0.927], ["O", 0.0744, 0.5394, 0.7633]]}, "run_times": ["r²SCAN and HSE06 on the channel's crystal in our DFT code (4 atoms): 11 s on 16 vCPUs (Intel Xeon).", "melt, quench and vibrations of the glass with PET-MAD, 6 runs (105 atoms): 894 to 1,101 s each on 4 vCPUs (Intel Xeon).", "r²SCAN relaxation of the glass in our DFT code, 6 runs (105 atoms): 194 to 494 s each on 16 vCPUs (AMD EPYC).", "levels of the glass in our DFT code, once with HSE06 and twice with dielectric-dependent PBE0, 6 runs (105 atoms): 345 to 821 s each on 16 vCPUs (AMD EPYC, Intel Xeon).", "melt and quench of the insulator on the channel with PET-MAD, 10 runs (282 atoms): 1,257 to 3,407 s each on 16 vCPUs (AMD EPYC).", "r²SCAN relaxation of the stack in our DFT code, 10 runs (372 atoms): 469 to 1,020 s each on 16 vCPUs (AMD EPYC, Intel Xeon)."]}